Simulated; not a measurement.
{"formula": "Fe2Mo3O8", "space_group": "P6_3mc", "property": "relaxed structure and ground state", "method": {"name": "PBEsol", "program": "VASP 6.6.1", "in_general": "The crystal is relaxed with density functional theory in VASP, a plane-wave PAW code, using PBEsol, a GGA functional, with spin. DFT starts from a learned potential's guess (PET-MAD or PET-OMat) where that lies near the starting structure, and from the starting structure too where the guess goes far. A few collinear magnetic orders are tried wherever a moment survives, and the relaxation keeps the starting symmetry unless such an order lowers it. All this is at 0 K, for perfectly ordered crystals, without zero-point energy, spin–orbit coupling, a Hubbard U or long-range dispersion forces. VASP gives the energies, forces and stresses, and our own optimiser moves the atoms and the cell, with the stress corrected for the finite cutoff.", "caveats": ["The ground state's runs didn't search the filling of the open d or f shell, so a state of lower energy, perhaps with a gap, may have been missed."]}, "caution": "Some of these results are doubtful; see the notes after them.", "structure": {"cell": {"a": 5.751, "c": 9.789}, "sites": [["Fe", "2b", "1/3", "2/3", 0], ["Fe", "2b", "1/3", "2/3", 0.4265], ["Mo", "6c", 0.1455, 0.8545, 0.6963], ["O", "2a", 0, 0, 0.0536], ["O", "2b", "1/3", "2/3", 0.8009], ["O", "6c", 0.1696, 0.8304, 0.3158], ["O", "6c", 0.4898, 0.5102, 0.5765]], "relaxed_in": "PBEsol", "starting_structure": "a measured one from the Crystallography Open Database", "before_relaxation": {"space_group": "P6_3mc", "cell": {"a": 5.781, "c": 10.06}, "sites": [["Fe", "2b", "1/3", "2/3", 0], ["Fe", "2b", "1/3", "2/3", 0.4384], ["Mo", "6c", 0.146, 0.854, 0.7004], ["O", "2a", 0, 0, 0.0581], ["O", "2b", "1/3", "2/3", 0.8018], ["O", "6c", 0.1665, 0.8335, 0.3152], ["O", "6c", 0.4872, 0.5128, 0.5859]]}}, "values": {"volume_Å3_per_atom": 10.78, "density_g_per_cm3": 6.25, "formation_energy_eV_per_atom": -1.7, "band_gap_eV": 0.0, "magnetic_order": "antiferromagnetic", "net_spin_moment_μB_per_formula_unit": 0.0, "largest_atomic_spin_moment_μB": 3.23}, "measured": ["Measured at an unlisted temperature: a = 5.781 Å and c = 10.060 Å (Kanazawa and Sasaki, Acta Crystallographica C, 1986; COD 9007714). The relaxed volume is 3.7% smaller. In the measured cell, the relaxed fractional coordinates put every atom within 0.08 Å of its measured place."], "notes_on_the_results": {"notes": ["Relaxed Fe₂Mo₃O₈: space group P6_3mc, 26 atoms in the primitive cell, 10.78 Å³ per atom, 6.25 g/cm³", "Neighbours: Fe1 has 4 O (3 at 1.91 and 1 at 1.95 Å) [FeO₄ tetrahedron, angles 106 to 113°]. Fe2 has 6 O (3 at 1.96 and 3 at 2.14 Å) [FeO₆ octahedron, angles 78 to 94°]. Mo has 6 O at 1.97 to 2.13 Å and 2 Mo at 2.51 Å [MoO₆ octahedron, angles 79 to 101°]. O1 has 3 Mo at 2.01 Å. O2 has 1 Fe at 1.95 Å and 3 Mo at 2.13 Å. O3 has 1 Fe at 1.96 Å and 2 Mo at 1.97 Å. O4 has 2 Fe at 1.91 and 2.14 Å and 2 Mo at 2.10 Å. The shortest Fe–Mo distance is 3.24 Å and Fe–Fe 3.40 Å.", "DFT ends in this structure both from the starting structure and from a learned potential's guess.", "Formation energy: −1.700 eV per atom, from hcp Fe (space group P6_3/mmc, antiferromagnetic in PBEsol, unlike the real metal; PBEsol puts this form 36 meV per atom lower than bcc Fe), bcc Mo (space group Im-3m) and O₂ molecules.", "Magnetism: antiferromagnetic, with no net moment. Spins are opposed in all of the Fe1–Fe2 pairs at 3.40 Å and in none at 4.17 Å. The spins form alternating (100) layers, 1.7 to 3.3 Å apart. The moments within atomic spheres, whose radii are about 0.4 of each atom's shortest bond and so grow with it, are Fe1 ±3.19, Fe2 ±3.23, Mo ±0.06, O2 ±0.06, O3 ±0.04, O4 ±0.05 μB.", "This is the lowest state found from 17 collinear starts. On the structure relaxed from parallel spins, rougher runs with fewer k-points give the states these energies in meV per Fe, by the share of pairs that are opposed: this order (all of Fe1–Fe2 at 3.39 Å, none at 4.24 Å and all of Fe1–Fe1 at 5.94 Å), −7.7; half of Fe1–Fe2 at 3.39 Å, half at 4.24 Å and none of Fe1–Fe1 at 5.94 Å, −1.1; half of Fe1–Fe2 at 3.39 Å, half at 4.24 Å and all of Fe1–Fe1 at 5.94 Å, −0.3; parallel, 0. With each relaxed and with the full k-points, this state lies 18.0 meV per Fe below parallel spins. The list leaves out further states, from +2.9 up.", "The Fe ions lie on a symmetry axis with their d level partly filled. Uniform strains that split it led to no clearly lower state, but no run started from a Jahn–Teller distortion that alternates from ion to ion. So PBEsol could have missed a gap that needs such a distortion, or an order of the orbitals or charges.", "Band gap (PBEsol): none, or under 0.05 eV, as the valence and conduction bands touch or nearly do. The density of states at the Fermi level, averaged over about 0.1 eV, is 0.80 per eV per atom."]}, "run_times": {"this_calculation": ["VASP, PBEsol single point, 28 runs: from 79 s (26 atoms, 75 k-points, light settings) to 53 min (52 atoms, 72 k-points, spin-polarised, light settings) on 32 vCPUs, summing to 4.8 h.", "The learned potential PET-OMat, finite-difference Hessian to precondition DFT's relaxation, 9 runs (26 atoms): 11 to 13 s each on 4 vCPUs, summing to 1.8 min.", "VASP, PBEsol relaxation, 9 runs (26 atoms, spin-polarised): from 8.8 min (81 k-points, 3 steps) to 93 min (180 k-points, 9 steps) on 32 vCPUs, summing to 5.2 h.", "VASP, PBEsol single point with band energies (26 atoms, 196 k-points, bands at 78 k-points, spin-polarised): 21 min on 32 vCPUs (Intel Xeon).", "Together these used 332 vCPU-hours."]}}